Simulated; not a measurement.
{"material": "amorphous Ge₁₈Se₇₀Te₁₂", "family": "infrared chalcogenide glasses", "design": {"base": "Se", "second": "Te", "second_percent": 12, "third": "Ge", "third_percent": 18, "fourth": null, "fourth_percent": 0}, "nominal_atomic_percent": {"Ge": 18.0, "Se": 70.0, "Te": 12.0}, "method": "One cell of this glass, which learned potentials quenched from the melt and DFT then relaxed. One cell's values scatter about the glass's. The melts were cooled under a load, which was chosen to bring six trial glasses near their measured densities. So fast a quench leaves more disorder than a real glass has, and the composition may really crystallise or unmix. VASP then calculated the cells in r²SCAN+rVV10 at one k-point, without spin. A cell counts as relaxed if no force is over 0.15 eV/Å. A learned potential proposes how the ions follow a strain or a field, and directions in which it slides are pinned. That can leave one cell's modulus a fifth too high. The moduli are Voigt's averages, an upper bound. Neighbours are counted within 0.4 Å of the sum of their covalent radii but not across four-membered rings, and their means are over the atoms. The mean bond length averages each kind of bond's median. The formation energy is from the elements' crystals and molecules, whose runs had their own cutoff and k-meshes, with no correction. The electrons' responses are plain r²SCAN's. The spectrum is of independent electrons on a finer mesh, with the empty bands raised by HSE06's shift. Tauc's line is fitted where α is 100,000 to 400,000 per cm. The index is at 1550 nm, from that spectrum alone. The index leaves out the defects' absorption, below the Tauc gap or under 0.25 eV in r²SCAN. A nearly gapless cell's index can be a fifth from the others'.", "check_against_measurements": {"summary": "Against measurements on chalcogenide films and glasses, this method's mean error, and its root-mean-square error in a change, were: density 3% low and 4% (32 cases, and 1 with no value); Young's modulus 14% low and 20% (32 cases); index 7% high and 11% (18 cases); dielectric constant κ 4% high and 24% (8 cases, and 2 with no value); Tauc gap 22% low and 29% (27 cases). Over amorphous materials of all sorts, they were 1% high and 2% for 50 bond lengths, and 1% high and 13% for 53 coordination numbers. Between like materials the Tauc gap did no better than predicting no change. There were too few cases to judge dielectric constant κ. No formation energy or thermal conductivity was compared.", "properties": {"density": {"bar": "met", "least_change_taken_as_resolved": "10%"}, "Young's modulus": {"bar": "missed, with an error in a change of 20%, against a bar of 13% and 44% for predicting no change", "least_change_taken_as_resolved": "22%"}, "refractive index": {"bar": "missed, with an error in a change of 11%, against a bar of 3.5% and 22% for predicting no change", "least_change_taken_as_resolved": "13%"}, "mean bond length": {"bar": "missed, with an error in a change of 2.7% among films, against a bar of 2% and 22% for predicting no change", "least_change_taken_as_resolved": "4%"}, "mean coordination number": {"bar": "missed, with an error in a change of 13% (15% among films), against a bar of 10% and 69% for predicting no change", "least_change_taken_as_resolved": "17%"}}, "failed": {"Tauc gap, between like materials": "an error in a change of 29%, against a bar of 9% and 24% for predicting no change"}}, "atoms_in_the_cell": {"Ge": 18, "Se": 70, "Te": 12}, "density_g_per_cm3": 4.42, "youngs_modulus_gpa": 15.763, "mean_coordination": 2.38, "mean_bond_length_angstrom": 2.419, "formation_energy_ev_per_atom": -0.069, "static_dielectric_constant": 9.784, "refractive_index": 2.702, "tauc_gap_ev": 1.392, "bulk_modulus_gpa": 11.372, "shear_modulus_gpa": 6.211, "electronic_dielectric_constant": 7.445, "hse06_gap_between_levels_at_gamma_ev": 0.966, "failures": [], "structure_from_the_learned_potential": {"cubic_cell_side_angstrom": 14.636, "positions_angstrom": {"Ge": [[0.229, 12.589, 6.173], [9.085, 2.435, 4.803], [10.307, 3.113, 8.406], [13.246, 1.431, 13.27], [2.824, 1.334, 3.253], [1.481, 12.271, 9.896], [5.641, 0.805, 4.322], [8.465, 3.948, 11.359], [7.403, 6.512, 14.085], [1.774, 8.096, 3.48], [8.854, 13.533, 4.473], [7.777, 1.139, 12.297], [13.735, 8.199, 1.136], [1.461, 5.196, 7.655], [0.087, 2.108, 1.298], [11.649, 13.08, 14.537], [12.936, 4.515, 5.864], [10.127, 7.134, 0.861]], "Se": [[7.766, 9.861, 11.128], [6.767, 5.424, 12.075], [12.112, 14.192, 12.475], [12.149, 9.166, 11.976], [0.7, 11.324, 11.945], [0.636, 4.68, 5.493], [8.454, 3.306, 6.92], [11.412, 12.092, 6.797], [4.484, 14.448, 2.492], [5.889, 11.442, 2.208], [5.247, 7.188, 0.198], [9.566, 2.57, 12.954], [3.633, 12.733, 14.021], [10.28, 4.106, 3.556], [2.185, 6.445, 11.167], [3.188, 6.165, 3.278], [12.437, 2.364, 0.693], [13.792, 0.047, 8.932], [0.536, 0.733, 3.21], [5.09, 9.637, 7.598], [9.983, 4.974, 9.858], [8.046, 13.457, 11.665], [5.861, 8.475, 11.297], [7.09, 2.306, 10.316], [14.268, 9.447, 10.956], [12.871, 10.34, 1.925], [14.396, 0.244, 6.686], [12.585, 3.093, 7.719], [6.45, 8.459, 6.023], [8.6, 13.377, 2.065], [0.064, 6.554, 12.319], [3.226, 2.975, 1.575], [8.744, 5.192, 0.903], [8.943, 8.322, 13.823], [9.487, 11.499, 5.653], [1.215, 4.177, 1.72], [0.846, 0.965, 13.983], [1.828, 12.513, 4.457], [12.326, 6.562, 0.096], [3.658, 13.074, 7.419], [6.728, 13.757, 5.577], [2.092, 9.733, 1.777], [13.714, 12.101, 0.64], [10.491, 0.545, 4.984], [9.668, 10.391, 2.303], [3.747, 1.796, 5.399], [10.405, 0.988, 9.569], [14.216, 7.192, 3.222], [1.959, 8.936, 5.703], [3.442, 3.427, 10.119], [9.231, 14.23, 8.16], [3.899, 9.736, 11.839], [1.539, 3.095, 8.794], [12.465, 3.358, 3.842], [9.547, 8.397, 8.0], [13.022, 11.494, 5.123], [13.384, 2.949, 11.476], [3.688, 6.057, 7.413], [1.195, 8.392, 0.016], [10.039, 11.476, 13.887], [14.585, 6.81, 8.67], [7.342, 9.744, 2.741], [10.231, 8.215, 3.001], [1.192, 14.625, 10.075], [10.551, 14.604, 1.426], [3.861, 11.977, 9.47], [0.249, 11.23, 8.145], [7.145, 2.419, 3.432], [11.61, 6.471, 6.098], [7.691, 7.034, 7.344]], "Te": [[4.266, 0.143, 12.629], [5.068, 4.089, 8.277], [6.999, 13.661, 9.377], [13.536, 8.027, 6.719], [10.707, 11.202, 11.427], [0.523, 4.129, 12.913], [5.682, 11.27, 14.229], [6.093, 1.347, 14.238], [2.573, 8.613, 9.954], [8.35, 10.53, 8.687], [3.705, 10.962, 5.696], [5.455, 7.126, 2.772]]}}, "structure_relaxed_by_dft": {"cubic_cell_side_angstrom": 14.648, "positions_angstrom": {"Ge": [[0.101, 12.505, 6.124], [9.103, 2.346, 4.794], [10.207, 3.162, 8.386], [13.184, 1.469, 13.182], [2.774, 1.346, 3.196], [1.436, 12.291, 9.811], [5.617, 0.785, 4.292], [8.393, 4.007, 11.386], [7.445, 6.616, 14.139], [1.884, 8.066, 3.406], [8.873, 13.537, 4.506], [7.751, 1.173, 12.346], [13.807, 8.26, 1.101], [1.39, 5.176, 7.67], [0.011, 2.114, 1.231], [11.696, 13.137, 14.5], [12.876, 4.528, 5.811], [10.223, 7.127, 0.87]], "Se": [[7.745, 9.942, 11.325], [6.711, 5.456, 12.203], [12.019, 14.246, 12.407], [12.245, 9.061, 11.876], [0.725, 11.327, 11.886], [0.567, 4.703, 5.49], [8.357, 3.18, 6.887], [11.37, 11.928, 6.852], [4.421, 14.409, 2.492], [6.072, 11.527, 2.436], [5.392, 7.571, 0.251], [9.56, 2.643, 12.949], [3.916, 12.489, 14.024], [10.252, 4.056, 3.571], [2.261, 6.426, 11.222], [3.258, 6.099, 3.162], [12.396, 2.469, 0.569], [13.601, 14.549, 8.902], [0.467, 0.793, 3.189], [5.334, 10.021, 7.604], [9.793, 5.071, 9.785], [7.974, 13.499, 11.697], [5.845, 8.568, 11.436], [6.96, 2.366, 10.419], [14.453, 9.377, 10.913], [13.004, 10.447, 1.879], [14.167, 0.119, 6.648], [12.454, 3.051, 7.618], [6.245, 8.287, 6.25], [8.662, 13.344, 2.083], [0.092, 6.537, 12.321], [3.179, 2.937, 1.467], [8.72, 5.255, 0.958], [9.102, 8.311, 13.799], [9.365, 11.507, 5.764], [1.185, 4.164, 1.613], [0.723, 0.882, 13.97], [1.705, 12.445, 4.426], [12.419, 6.524, 0.136], [3.597, 13.254, 7.372], [6.743, 13.818, 5.609], [2.256, 9.675, 1.685], [13.81, 12.215, 0.579], [10.559, 0.488, 5.0], [9.78, 10.398, 2.379], [3.733, 1.856, 5.325], [10.352, 1.127, 9.689], [14.268, 7.311, 3.229], [2.233, 8.852, 5.617], [3.507, 3.368, 9.978], [9.4, 14.221, 8.275], [3.867, 9.864, 11.8], [1.548, 3.04, 8.733], [12.449, 3.329, 3.801], [9.339, 8.351, 8.073], [12.91, 11.324, 5.118], [13.462, 2.916, 11.339], [3.582, 6.071, 7.317], [1.259, 8.357, 14.611], [10.195, 11.414, 13.893], [14.493, 6.696, 8.744], [7.487, 9.775, 2.968], [10.386, 8.214, 3.009], [1.032, 14.617, 9.987], [10.571, 14.634, 1.396], [3.841, 12.201, 9.449], [0.295, 11.13, 8.067], [7.202, 2.308, 3.361], [11.53, 6.46, 6.12], [7.375, 7.018, 7.841]], "Te": [[4.264, 0.148, 12.876], [5.025, 4.085, 8.081], [7.084, 13.747, 9.36], [13.488, 7.961, 6.803], [10.852, 11.106, 11.442], [0.551, 4.089, 12.837], [6.19, 11.518, 14.449], [6.178, 1.294, 14.39], [2.7, 8.56, 9.957], [8.266, 10.536, 8.867], [3.684, 11.082, 5.685], [5.479, 7.219, 2.783]]}}, "run_times": ["melt and quench on a learned NEP in LAMMPS, and an anneal on PET-MAD-S 1.6, 6 runs (100 atoms): 1,095 to 1,138 s each on 4 vCPUs (AMD EPYC).", "r²SCAN+rVV10 relaxation in VASP, 6 runs (100 atoms): 362 to 1,221 s each on 16 vCPUs (AMD EPYC, Intel Xeon).", "r²SCAN response to a field in VASP, 4 runs (100 atoms): 972 to 2,777 s each on 16 vCPUs (AMD EPYC, Intel Xeon).", "r²SCAN+rVV10 force constants in VASP, 4 runs (100 atoms): 678 to 1,059 s each on 16 vCPUs (AMD EPYC, Intel Xeon).", "r²SCAN+rVV10 elastic constants in VASP, 6 runs (100 atoms): 662 to 1,187 s each on 16 vCPUs (AMD EPYC, Intel Xeon).", "HSE06 levels in VASP, 4 runs (100 atoms): 147 to 259 s each on 16 vCPUs (AMD EPYC, Intel Xeon).", "r²SCAN optical spectrum in VASP, 4 runs (100 atoms): 404 to 726 s each on 16 vCPUs (AMD EPYC, Intel Xeon)."]}